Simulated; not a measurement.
{"formula": "C6H8CuN10O2", "space_group": "P2_1/c", "property": "refractive index and optical absorption", "method": {"name": "r²SCAN+rVV10 by independent particles, moved to HSE06's gap, without excitons, local fields, phonons or spin–orbit coupling", "program": "dft", "known_error": "We have no test on magnets, and in our tests on 54 other crystals with direct gaps over 1.2 eV, it missed the refractive index measured below the gap by 3% on average."}, "notes": ["The onsets share the error of HSE06's gap. In our tests on nine magnetic oxides of copper, HSE06's gap was always wider than the measured one, by 1.4 eV on average.", "Coordinates of k are in the reciprocal axes of the conventional cell.", "The remaining notes are on the crystal's structure and ground state.", "r²SCAN binds monovalent Cu in oxides too weakly against divalent Cu and the metal, by about 0.1 eV for each Cu atom in our test against measurement. So it makes Cu₂O unstable against CuO and Cu, though the real one is stable.", "Without a U, the gap in r²SCAN+rVV10 of a compound with moments on an open d shell can be several times too narrow.", "r²SCAN+rVV10 can choose the wrong magnetic order, or give one to a crystal that really has none."], "caution": "Some of these results are doubtful; see the notes after them.", "values": {"refractive_index_at_long_wavelengths": 1.71, "electronic_permittivity": 2.93, "refractive_index_at_589_nm": 1.73, "refractive_index_at_589_nm_by_polarisation": {"at 16° from c": 1.68, "along b": 1.7, "at 49° from a": 1.82}, "birefringence_at_long_wavelengths": 0.136, "birefringence_at_589_nm": 0.139, "abbe_number": 44, "onset_of_direct_absorption_at_1_per_μm_eV": 4.17, "onset_above_band_gap_eV": 0.13, "onset_of_direct_absorption_at_10_per_μm_eV": 4.29, "direct_absorption_at_589_nm_per_μm": 0, "efficiency_of_an_ideal_solar_cell_0.5_μm_thick_by_direct_absorption_percent": 0.0}, "structure": {"cell": {"a": 6.991, "b": 8.934, "c": 9.418, "beta": 123.29}, "sites": [["Cu", "2a", 0, 0, 0], ["C", "4e", 0.2942, 0.1948, 0.9506], ["C", "4e", 0.2837, 0.5186, 0.1333], ["C", "4e", 0.4958, 0.0396, 0.2008], ["O", "4e", 0.3317, 0.5462, 0.657], ["N", "4e", 0.0523, 0.7197, 0.7571], ["N", "4e", 0.0767, 0.1911, 0.2205], ["N", "4e", 0.0822, 0.1455, 0.8897], ["N", "4e", 0.2968, 0.204, 0.3485], ["N", "4e", 0.4871, 0.1529, 0.1028], ["H", "4e", 0.1605, 0.6054, 0.1094], ["H", "4e", 0.2141, 0.0912, 0.6312], ["H", "4e", 0.3187, 0.5212, 0.0339], ["H", "4e", 0.3675, 0.7159, 0.3546]], "relaxed_in": "r²SCAN+rVV10", "starting_structure": "a measured one from the Crystallography Open Database"}, "ground_state": {"method": "r²SCAN+rVV10", "program": "dft", "energy_above_hull_meV_per_atom": 230, "magnetic_order": "ferromagnetic", "kind_of_order_is_decided_in_this_method": false}, "notes_on_the_results": {"notes": ["Every transition is moved up by 2.53 eV, which makes the least direct gap 4.12 eV, as in HSE06. The band gap in HSE06 is 4.04 eV, and without a phonon or the flip of a spin nothing is absorbed between the two.", "The transition across r²SCAN+rVV10's least direct gap, at the zone-boundary point k = (0.5, 0, 0), is forbidden or nearly so: its Kane energy 2|p|²/m is under 0.01 eV. No transition at that point up to 3.0 eV higher has a mean Kane energy of 1 eV.", "Some polarisation reaches 1 per μm at 4.16 eV, and each has done so by 4.90 eV. But they don't all reach it at once until 5.19 eV.", "Up to 11 eV, the mean ε₂, smoothed by 0.1 eV, has 5 peaks, of which the lowest in energy and the most prominent are 0.46 at 4.3 eV, 0.97 at 6.0 eV, 4.6 at 7.7 eV and 2.5 at 9.6 eV.", "The shift exceeds the gap that it corrects, so the strength of the absorption near the edge is uncertain. Where that absorption is strong, the index is uncertain too, even at long wavelengths. In a magnet one shift for all transitions is crude, and those within an ion's own shell, which colour many such crystals, are missing. Local fields would lower the index and the absorption most for light polarised perpendicular to its layers. In our tests on four layered semiconductors, that index less the one within the layers was 0.2 to 0.6 too high, so a large birefringence may be half the real one, and a small one many times too small or of the wrong sign.", "The remaining notes are on the crystal's structure and ground state.", "The magnetic order is undecided, since the lowest states are too close to rank with confidence."]}, "run_times": {"this_property": ["HSE06 single point with band energies (54 atoms, 20 k-points, bands at 6 k-points, spin-polarised): 78 s on 16 vCPUs (AMD EPYC).", "r²SCAN+rVV10 single point with independent-particle optics (54 atoms, 96 k-points, 48-point k-mesh for the optics, 238 bands, k·p interpolation between the k-points, spin-polarised): 85 s on 16 vCPUs (AMD EPYC).", "r²SCAN+rVV10 single point with independent-particle optics (54 atoms, 96 k-points, 1 k-point for the optics, 69 empty bands, spin-polarised): 1.8 min on 16 vCPUs (AMD EPYC).", "Together these used 72 vCPU-minutes."]}}